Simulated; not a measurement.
{"formula": "BaRhPdIn2", "space_group": "P4/nmm", "property": "orbital make-up of the electronic states", "method": {"name": "r²SCAN, with Löwdin's projections of the states", "program": "our DFT code", "known_error": "In our tests on 61 crystals, our DFT code and VASP agreed within 0.05 eV on a centre and 1 point on a share nine times in ten, but another choice of orbitals often changes a share by 10 to 60% of itself, and typically moves a centre by 0.1 eV, or by 0.3 for an early metal's d and 0.7 for a metal's p."}, "notes": ["Our DFT code projects the states on free atoms' orbitals, made orthogonal by Löwdin's method, and our own script averages over energy, so counts and shares are approximate.", "A shell's centre is the mean energy of the middle 80% of its filled states, over all its element's atoms, and its marks are the means around their 10% and 90% points. Its count includes its share of the bonds, so a formally empty shell has one too.", "Energies are from the Fermi level, and states are counted down to −12 eV, or −17 for Ba 5p, In 5s and In 5p. A shell may have gaps between its marks, so its centre is a mean and needn't be a level. Weight in a distant band can pull a mark far out, and the centre too.", "Densities of states are of both spins, and are converged to about 5%, except beside narrow peaks and in dips. Those at the Fermi level are averaged over about 0.1 eV, so beside a steep edge they take in its tail.", "The rest of the states lies in shells that aren't named, such as most elements' outer s, or in no orbital, as between the atoms. Most metals' empty p shells aren't projected on, so their neighbours' counts and shares take in part of that weight.", "The empty d shell of Ba is projected on for the shares, and not for the counts.", "The d shell of Ba is wide enough to take in part of the neighbours' states, so its weight at the Fermi level can be too high.", "These states are calculated without spin–orbit coupling, which would split Ba 5p and In 5p."], "values": {"filled_shells": {"Ba 5p": {"electrons_per_atom": 5.9, "centre_eV": -13.56, "lower_mark_eV": -13.7, "upper_mark_eV": -12.9}, "Rh 4d": {"electrons_per_atom": 8.6, "centre_eV": -1.87, "lower_mark_eV": -3.1, "upper_mark_eV": -1.0}, "Pd 4d": {"electrons_per_atom": 9.4, "centre_eV": -2.9, "lower_mark_eV": -3.9, "upper_mark_eV": -2.0}, "In 5s": {"electrons_per_atom": 1.3, "centre_eV": -5.64, "lower_mark_eV": -7.1, "upper_mark_eV": -1.8}, "In 5p": {"electrons_per_atom": 2.0, "centre_eV": -2.52, "lower_mark_eV": -6.3, "upper_mark_eV": -0.4}}, "states_at_the_fermi_level_per_eV_per_atom": 0.57, "mean_states_per_eV_per_atom_in_ranges_from_the_fermi_level": {"−1.5 to 0 eV": 0.64, "−0.3 to 0 eV": 0.47, "0 to 0.3 eV": 0.62, "0 to 1.5 eV": 0.57}, "shares_at_the_fermi_level_percent": {"In 5p": 42, "Rh 4d": 20, "Ba 5d": 16, "Pd 4d": 7, "In 5s": 6, "the rest": 9}, "states_at_the_fermi_level_per_eV_per_atom_of_its_element": {"Ba 5d": 0.46, "Rh 4d": 0.58, "Pd 4d": 0.21, "In 5s": 0.081, "In 5p": 0.59}}, "structure": {"origin_choice": 2, "cell": {"a": 4.802, "c": 10.491}, "sites": [["Ba", "2c", 0.25, 0.25, 0.2391], ["Rh", "2c", 0.25, 0.25, 0.6199], ["Pd", "2a", 0.75, 0.25, 0], ["In", "2b", 0.75, 0.25, 0.5], ["In", "2c", 0.25, 0.25, 0.8763]], "relaxed_in": "r²SCAN", "starting_structure": "a calculated one from the Open Quantum Materials Database"}, "ground_state": {"method": "r²SCAN", "program": "our DFT code", "energy_above_hull_meV_per_atom": 33, "magnetic_order": "none"}, "notes_on_the_results": {"notes": ["Within 1.5 eV of the Fermi level the density of states, per eV and atom and averaged over about 0.1 eV, is highest (2.31) at the lower end of that range. Within 1.5 eV of the Fermi level it is lowest (0.40) at −0.80 eV."]}, "run_times": {"this_property": ["Our DFT code, r²SCAN single point with density of states, 2 runs (10 atoms, 256 k-points, 1,372-point k-mesh for the density of states): 26 to 28 s each on 16 vCPUs (AMD EPYC).", "Of these, the runs added for the analysis of the shells (methods run: r²SCAN) used 7.5 vCPU-minutes.", "Of these, the runs added for the analysis of the Fermi level (methods run: r²SCAN) used 6.9 vCPU-minutes.", "A calculation may also rest on runs that weren't added for it."]}}